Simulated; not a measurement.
{"formula": "Y4Sn2N", "space_group": "I4/mmm", "property": "plasma frequency and Fermi velocity", "method": {"name": "r²SCAN", "program": "The DFT code and BoltzTraP2 26.3.1", "known_error": "In our tests on 28 metals, its plasma frequencies missed the measured ones by 13% in the median and were mostly too high, most of all in the magnets Fe and FeSn, at 1.7 and 2.6 times the measured."}, "notes": ["BoltzTraP2 interpolated the bands from 278 irreducible k-points. The sums over the Fermi surface are at 300 K, without spin–orbit coupling. The plasma frequency is Drude's, unscreened. All electrons are taken to have one mean free path λ, which isn't calculated. Correlations that make electrons heavier are left out.", "These are the figures of the magnetic order that is given, and can change much with that order."], "caution": "The crystal's structure or ground state is in some doubt; see the notes after the results.", "values": {"plasma_frequency_eV": 2.21, "rms_fermi_velocity_1e5_m_per_s": 2.43, "resistivity_times_mean_free_path_1e-16_ohm_m2": 27.4, "lowest_plasma_frequency_eV": 1.99, "highest_plasma_frequency_eV": 2.31, "resistivity_times_mean_free_path_along_best_axis_1e-16_ohm_m2": 24.8, "resistivity_times_mean_free_path_along_worst_axis_1e-16_ohm_m2": 34.4, "spin_polarisation_of_current_percent": 23}, "structure": {"cell": {"a": 4.681, "c": 16.052}, "sites": [["Y", "4c", 0, 0.5, 0], ["Y", "4e", 0, 0, 0.1617], ["Sn", "4e", 0, 0, 0.3582], ["N", "2a", 0, 0, 0]], "relaxed_in": "r²SCAN", "starting_structure": "a calculated one from the Alexandria database"}, "ground_state": {"method": "r²SCAN", "program": "dft", "energy_above_hull_meV_per_atom": 40, "magnetic_order": "ferromagnetic", "kind_of_order_is_decided_in_this_method": false}, "notes_on_the_results": {"notes": ["The plasma frequency is 2.31 eV in the ab plane and 1.99 along c, with a root mean square of 2.21.", "The resistivity times λ is 24.8 × 10⁻¹⁶ Ω m² in the ab plane and 34.4 along c, with a harmonic mean of 27.4.", "The mean plasma frequency is 1.73 eV for the majority spin and 1.37 eV for the minority spin, which add in squares. In these sums the two spins have 0.61 and 0.18 states per eV and atom, with root-mean-square velocities of 2.17 and 3.15 × 10⁵ m/s. With one relaxation time, the current's spin polarisation is 23%, in favour of the majority spin.", "The remaining notes are on the crystal's structure and ground state.", "The magnetic order is undecided, since the lowest states are too close to rank with confidence. DFT often gives a metal weak moments that the real one lacks, so this one's may not be real."]}, "run_times": {"this_property": ["r²SCAN single point with band energies, 5 runs (7 atoms, 512 k-points, spin-polarised): from 10 s (bands at 48 k-points) to 24 s (bands at 320 k-points) on 16 vCPUs (AMD EPYC), summing to 93 s.", "BoltzTraP2, band interpolation and Boltzmann transport, 3 runs (7 atoms, 15 bands): from 3 s (48 irreducible k-points) to 5 s (278 irreducible k-points) on 4 vCPUs (AMD EPYC), summing to 11 s.", "Together these used 26 vCPU-minutes."]}}